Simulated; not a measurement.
{"series": "surface segregation, as the crystal changes (dopant: N; face: (001)-2×1; cover: none; strain: strained by −3.0% in its plane)", "what_changes": "the crystal", "about": "These values are gathered from the members' own records, and the series may have further members that aren't given here. A pair of members is compared in the methods that have both. The methods disagree on it if two put it in opposite orders, each by more than any stated margin, and it's otherwise too close to tell if one is within that margin. Signs are counted likewise. A percentage is null where the mean size is within the margin. Agreement between methods doesn't show that they're right.", "quantities": [{"quantity": "the segregation energy from a deep layer to the lowest site in the outermost layer of the atoms that it replaces, with any cover left in place, in eV", "methods_and_checks": ["Plane-wave PAW DFT on slabs in the DFT code, with no zero-point terms. The structures were relaxed with r²SCAN+rVV10, and any other method is a single point on those. This sort of step missed our check against measurements. Against 6 measured segregation enthalpies on Si(001) and Ge(001), r²SCAN+rVV10 was off by 0.29 eV on average (53% of their mean size), and too low in 4. On the same structures the error was 0.30 eV (53%) in HSE06-D3(BJ), 0.26 eV (47%) in rev-vdW-DF2, 0.28 eV (51%) in RPBE. Of 9 differences over 0.3 eV between those cases, r²SCAN+rVV10 had the right sign in 8, and was off by 0.39 eV (72%) on average. The references are all one laboratory's, from growth that may not have reached equilibrium, and no compound was checked. RPBE has no dispersion term, so can put a state that dispersion binds, as it does a large adsorbed molecule, far too high. The methods' agreement is therefore also counted without it. "], "members": [{"member": "Ge, in a cell of four dimers", "note": "Its own record lists a doubt. On a finer k-mesh, r²SCAN+rVV10 gives -1.85 eV.", "r²SCAN+rVV10": -1.99, "HSE06-D3(BJ)": -1.96, "rev-vdW-DF2": -1.79, "RPBE": -1.86}, {"member": "Si", "note": "Its own record lists a doubt.", "r²SCAN+rVV10": -2.2, "HSE06-D3(BJ)": -2.12, "rev-vdW-DF2": -1.94, "RPBE": -1.91}], "agreement": {"margin": 0.03, "all methods but RPBE": {"on_each_member's_sign": {"agree": 2, "disagree": 0}, "on_each_pair's_order": {"agree": 1, "disagree": 0}}, "all methods": {"on_each_member's_sign": {"agree": 2, "disagree": 0}, "on_each_pair's_order": {"agree": 1, "disagree": 0}}, "HSE06-D3(BJ) against r²SCAN+rVV10": {"on_each_member's_sign": {"agree": 2, "disagree": 0}, "on_each_pair's_order": {"agree": 1, "disagree": 0}, "mean_difference": 0.055, "mean_absolute_difference_as_percent_of_the_mean_size": 2.6, "mean_absolute_difference_in_changes_between_members_as_percent_of_their_mean_size": 23.8}, "rev-vdW-DF2 against r²SCAN+rVV10": {"on_each_member's_sign": {"agree": 2, "disagree": 0}, "on_each_pair's_order": {"agree": 1, "disagree": 0}, "mean_difference": 0.23, "mean_absolute_difference_as_percent_of_the_mean_size": 11.0, "mean_absolute_difference_in_changes_between_members_as_percent_of_their_mean_size": 28.6}, "RPBE against r²SCAN+rVV10": {"on_each_member's_sign": {"agree": 2, "disagree": 0}, "on_each_pair's_order": {"agree": 1, "disagree": 0}, "mean_difference": 0.21, "mean_absolute_difference_as_percent_of_the_mean_size": 10.0, "mean_absolute_difference_in_changes_between_members_as_percent_of_their_mean_size": 76.2}}}, {"quantity": "the segregation energy from a deep layer to the lowest site in the second outermost layer of the atoms that it replaces, with any cover left in place, in eV", "methods_and_checks": ["Plane-wave PAW DFT on slabs in the DFT code, with no zero-point terms. The structures were relaxed with r²SCAN+rVV10, and any other method is a single point on those. This sort of step missed our check against measurements. Against 6 measured segregation enthalpies on Si(001) and Ge(001), r²SCAN+rVV10 was off by 0.29 eV on average (53% of their mean size), and too low in 4. On the same structures the error was 0.30 eV (53%) in HSE06-D3(BJ), 0.26 eV (47%) in rev-vdW-DF2, 0.28 eV (51%) in RPBE. Of 9 differences over 0.3 eV between those cases, r²SCAN+rVV10 had the right sign in 8, and was off by 0.39 eV (72%) on average. The references are all one laboratory's, from growth that may not have reached equilibrium, and no compound was checked. RPBE has no dispersion term, so can put a state that dispersion binds, as it does a large adsorbed molecule, far too high. The methods' agreement is therefore also counted without it. "], "members": [{"member": "Ge, in a cell of four dimers", "note": "Its own record lists a doubt. On a finer k-mesh, r²SCAN+rVV10 gives -1.06 eV.", "r²SCAN+rVV10": -1.21, "HSE06-D3(BJ)": -1.06, "rev-vdW-DF2": -1.28, "RPBE": -1.29}, {"member": "Si", "note": "Its own record lists a doubt.", "r²SCAN+rVV10": -0.94, "HSE06-D3(BJ)": -0.86, "rev-vdW-DF2": -0.92, "RPBE": -0.88}], "agreement": {"margin": 0.03, "all methods but RPBE": {"on_each_member's_sign": {"agree": 2, "disagree": 0}, "on_each_pair's_order": {"agree": 1, "disagree": 0}}, "all methods": {"on_each_member's_sign": {"agree": 2, "disagree": 0}, "on_each_pair's_order": {"agree": 1, "disagree": 0}}, "HSE06-D3(BJ) against r²SCAN+rVV10": {"on_each_member's_sign": {"agree": 2, "disagree": 0}, "on_each_pair's_order": {"agree": 1, "disagree": 0}, "mean_difference": 0.115, "mean_absolute_difference_as_percent_of_the_mean_size": 10.7, "mean_absolute_difference_in_changes_between_members_as_percent_of_their_mean_size": 25.9}, "rev-vdW-DF2 against r²SCAN+rVV10": {"on_each_member's_sign": {"agree": 2, "disagree": 0}, "on_each_pair's_order": {"agree": 1, "disagree": 0}, "mean_difference": -0.025, "mean_absolute_difference_as_percent_of_the_mean_size": 4.2, "mean_absolute_difference_in_changes_between_members_as_percent_of_their_mean_size": 33.3}, "RPBE against r²SCAN+rVV10": {"on_each_member's_sign": {"agree": 2, "disagree": 0}, "on_each_pair's_order": {"agree": 1, "disagree": 0}, "mean_difference": -0.01, "mean_absolute_difference_as_percent_of_the_mean_size": 6.5, "mean_absolute_difference_in_changes_between_members_as_percent_of_their_mean_size": 51.9}}}]}